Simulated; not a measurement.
{"material": "amorphous SiO₂/largely crystalline HfO₂ with an oxide layer of 75% Ca and 25% P", "family": "dipole layers between amorphous silica and largely crystalline hafnia", "design": {"dopant": "P", "codopant": "Ca", "share": 75}, "added_cations_1e14_per_cm2": {"Ca": 5.44, "P": 1.81}, "method": "Learned potentials made this structure. NEP89 quenched the two films, and PET-MAD relaxed them, and then, with every mass set to 25 u, melted the middle of the stack at 5000 K, held it at 3200 K for 4.5 ps, cooled it to 1400 K in 9 ps and then to 100 K, and relaxed it. r²SCAN at 500 eV (PAW, Γ point, dipole correction) then relaxed it for up to 12 steps, towards 0.12 eV/Å. Atoms tagged 0 stayed where the potentials put them, and those tagged 2 moved as one body. The undoped stacks' and crystalline oxides' values were calculated beforehand in the DFT code, with the same PAW files. A threshold shift is the vacuum step of a blank, which is the same stack with a layer of HfO₂, less this stack's. In trials with P alone, no chain of bonds joined the silica to the hafnia in 3 of 16 cells. The shift of such a cell is that of two separate faces with the oxide between them, and not of a bonded gate stack.", "check_against_measurements": "This method missed its check: for six elements, differences between mean shifts were 0.32 V off, where 0.25 was allowed and predicting no change gives 0.44. That supports a large change's direction, and not its size. The other quantities are unchecked. No measured shift was compared for Ca. No measured shift was compared for P.", "limits": "There is no silicon channel, gate metal or fixed charge, and the layer was put at the interface by hand. The potentials have no explicit long-range electrostatics. PET-MAD's energies favour large dipoles more than r²SCAN's do, so it probably exaggerates differences between layers. The slab's free faces can set its gap. The melt's height is fixed by an assumed volume for each oxide, which the added thickness mostly repeats.", "note": "This is one small glass. Its step scatters from glass to glass by 0.6 to 1.2 V, depending on the layer, so only the mean of many is a prediction. A state's shares are as the DFT code divides it among the atoms, and another division would give other shares.", "zero_of_the_shifts": "The blank only adds HfO₂ to HfO₂, which should shift nothing, yet its vacuum step lies 0.26 ± 0.05 V from that of the stack with no layer, for an unknown cause. So the zero of these shifts is unsure by about that much, and those from the blank were mostly more negative than the measured ones.", "threshold_shift_of_all_cells_V": {"mean": -0.69, "standard_error": 0.088, "cells": 128, "mean_from_the_stack_with_no_layer": -0.425}, "r2SCAN": {"vacuum_step_hafnia_less_silica_eV": -0.103, "slab_gap_eV": 4.107, "highest_filled_state_shares": {"Si": 0.0, "O": 0.95, "Hf": 0.05, "P": 0.0, "Ca": 0.0}, "lowest_empty_state_shares": {"Si": 0.3, "O": 0.67, "Hf": 0.0, "P": 0.0, "Ca": 0.03}, "threshold_shift_V": -1.681, "largest_force_left_eV_per_angstrom": 0.045, "dopants": {"Ca": {"effective_coordination_number": 5.14, "oxygen_bond_angstrom": 2.377, "share_of_its_oxygens_on_Si": 0.54, "share_of_its_oxygens_on_Hf": 0.46}, "P": {"effective_coordination_number": 3.95, "oxygen_bond_angstrom": 1.539, "share_of_its_oxygens_on_Si": 0.12, "share_of_its_oxygens_on_Hf": 0.5}}, "Si_O_Si_bridges": 43, "oxygens_on_one_Si": 10, "O_O_bonds": 0}, "structure_from_the_learned_potentials": {"cell_angstrom": [10.5, 10.5, 29.0], "elements": "Si Si Si O O Si O Si O O O O O Si O Si O Si O O O Si O O Si O O O O O Si Si Si O Si Si O Si O O O O Si O Si O O O O O Si Si O O O Si Si O O O Si O O Si O O O O O O O O O O Hf O Hf Hf Hf O O Hf O O O O O O Hf Hf O Hf Hf O O Hf Hf O O Hf Hf Hf O O O Hf O Hf O Hf Hf O O O O O Hf O O Hf O O O O O O O O O O Hf O O O O O Hf O O Hf O O O Hf P O O Ca Ca O O O Ca Ca P Ca O O Ca O O O O", "tags": "0111111110000101010111011111001000110011111001111100000000010000100101112111222211211221122121221212212121112212111211221111212112112221212222211111111111111111111", "positions_angstrom": [[6.223, 4.49, 6.492], [5.776, 4.343, 9.516], [8.2, 2.9, 10.586], [4.059, 3.793, 13.185], [6.465, 3.409, 17.852], [1.217, 5.655, 10.782], [0.94, 5.02, 9.298], [6.897, 8.453, 11.664], [8.187, 7.64, 12.113], [4.187, 0.811, 5.841], [7.568, 8.087, 5.943], [6.368, 3.982, 8.02], [7.666, 4.291, 5.744], [7.342, 2.371, 13.536], [9.73, 7.758, 7.424], [3.272, 0.62, 11.435], [4.166, 2.169, 8.035], [5.509, 0.065, 13.25], [9.373, 4.705, 7.678], [8.284, 2.863, 12.217], [6.242, 1.404, 12.767], [1.09, 9.624, 15.34], [4.89, 8.663, 6.296], [8.526, 5.328, 16.313], [4.946, 3.938, 14.587], [5.059, 5.764, 9.254], [5.81, 7.487, 10.933], [6.99, 9.755, 10.694], [3.679, 10.112, 8.135], [10.27, 10.38, 7.152], [7.392, 0.031, 9.359], [9.988, 9.17, 8.165], [6.169, 7.696, 6.752], [6.127, 0.39, 8.317], [5.205, 7.353, 9.457], [3.518, 3.613, 11.653], [9.416, 6.224, 5.394], [9.2, 7.764, 5.889], [9.629, 3.315, 9.973], [2.521, 4.852, 11.354], [6.505, 3.763, 13.974], [1.545, 7.324, 10.697], [2.186, 8.587, 9.847], [8.571, 9.499, 8.842], [10.389, 3.931, 8.691], [3.672, 7.983, 9.397], [7.844, 1.517, 9.846], [7.163, 4.167, 10.384], [10.469, 5.66, 11.761], [6.09, 9.134, 12.888], [9.216, 4.729, 6.048], [3.746, 9.859, 6.515], [6.428, 7.874, 8.375], [5.076, 3.48, 5.886], [2.205, 9.547, 5.974], [0.645, 10.102, 5.818], [0.906, 2.618, 6.149], [0.977, 9.071, 8.786], [0.717, 1.18, 5.346], [4.689, 3.576, 10.488], [3.995, 2.358, 6.415], [5.842, 6.102, 6.454], [2.51, 2.918, 6.023], [4.596, 0.791, 8.798], [4.495, 0.736, 10.374], [0.59, 2.769, 7.769], [10.373, 3.712, 5.472], [2.331, 9.893, 10.875], [10.183, 8.895, 5.123], [4.668, 5.253, 15.53], [3.929, 0.218, 12.864], [2.717, 2.15, 11.552], [9.761, 4.642, 22.055], [4.473, 0.824, 20.269], [8.012, 4.742, 18.291], [4.517, 3.276, 19.48], [1.012, 0.507, 22.348], [6.261, 8.416, 23.444], [2.757, 3.169, 23.447], [6.261, 9.889, 22.055], [6.151, 7.984, 15.337], [9.815, 2.143, 19.641], [6.261, 1.917, 21.862], [9.772, 0.691, 18.127], [6.483, 8.802, 18.912], [4.509, 1.872, 23.82], [1.011, 1.877, 23.82], [6.166, 0.783, 18.347], [6.264, 2.268, 19.665], [9.761, 3.171, 23.447], [2.762, 9.892, 22.061], [9.891, 7.204, 19.783], [6.258, 3.168, 23.446], [9.739, 6.432, 14.506], [1.011, 7.125, 23.82], [9.764, 8.42, 23.449], [4.593, 9.856, 18.857], [2.761, 1.92, 21.861], [8.074, 0.754, 20.194], [4.511, 0.505, 22.346], [4.509, 5.754, 22.34], [7.936, 10.176, 18.479], [6.264, 7.166, 21.858], [4.432, 5.93, 20.269], [8.007, 1.873, 23.818], [1.153, 9.889, 18.471], [7.478, 9.79, 16.422], [2.782, 2.158, 19.617], [8.012, 7.122, 23.814], [1.01, 5.759, 22.344], [6.063, 7.038, 19.769], [1.007, 4.319, 23.873], [7.96, 6.163, 20.114], [1.054, 3.279, 19.812], [9.789, 3.374, 17.942], [4.509, 4.314, 23.868], [1.096, 4.672, 18.258], [1.142, 5.922, 20.131], [9.767, 1.922, 21.863], [2.762, 8.418, 23.447], [1.006, 0.75, 20.131], [8.059, 3.336, 19.852], [4.434, 8.402, 20.192], [1.028, 8.452, 19.845], [8.009, 4.315, 23.869], [9.101, 8.564, 18.604], [9.763, 9.892, 22.06], [9.853, 5.868, 18.377], [5.596, 0.032, 14.885], [6.26, 4.639, 22.055], [2.82, 7.179, 19.686], [2.589, 9.07, 15.103], [4.512, 7.12, 23.813], [2.76, 7.169, 21.86], [9.772, 7.171, 21.861], [2.857, 0.626, 18.231], [8.01, 5.754, 22.342], [9.649, 3.951, 14.518], [2.758, 4.642, 22.058], [8.011, 0.504, 22.347], [4.513, 9.562, 23.872], [8.009, 9.564, 23.872], [1.013, 9.568, 23.877], [4.577, 4.253, 17.506], [9.801, 5.164, 15.416], [4.904, 9.486, 16.833], [10.417, 9.196, 14.318], [9.852, 2.012, 15.92], [10.39, 7.81, 12.652], [2.666, 3.32, 17.798], [4.575, 2.839, 15.74], [2.926, 5.88, 18.005], [8.53, 5.242, 12.763], [3.7, 7.427, 16.164], [6.098, 9.375, 15.861], [9.06, 8.054, 16.002], [0.619, 5.1, 16.214], [1.203, 0.734, 15.627], [3.429, 0.863, 15.893], [6.114, 5.849, 18.134], [8.11, 1.636, 14.669], [2.92, 8.635, 18.208], [0.517, 8.976, 16.778]]}, "structure_after_r2SCAN": {"cell_angstrom": [10.5, 10.5, 29.0], "elements": "Si Si Si O O Si O Si O O O O O Si O Si O Si O O O Si O O Si O O O O O Si Si Si O Si Si O Si O O O O Si O Si O O O O O Si Si O O O Si Si O O O Si O O Si O O O O O O O O O O Hf O Hf Hf Hf O O Hf O O O O O O Hf Hf O Hf Hf O O Hf Hf O O Hf Hf Hf O O O Hf O Hf O Hf Hf O O O O O Hf O O Hf O O O O O O O O O O Hf O O O O O Hf O O Hf O O O Hf P O O Ca Ca O O O Ca Ca P Ca O O Ca O O O O", "tags": "0111111110000101010111011111001000110011111001111100000000010000100101112111222211211221122121221212212121112212111211221111212112112221212222211111111111111111111", "positions_angstrom": [[6.223, 4.49, 6.492], [5.777, 4.343, 9.513], [8.198, 2.894, 10.569], [4.047, 3.772, 13.119], [6.394, 3.399, 17.741], [1.212, 5.637, 10.754], [0.949, 5.018, 9.261], [6.875, 8.458, 11.628], [8.151, 7.596, 12.012], [4.187, 0.811, 5.841], [7.568, 8.087, 5.943], [6.368, 3.982, 8.02], [7.666, 4.291, 5.744], [7.306, 2.364, 13.493], [9.73, 7.758, 7.424], [3.26, 0.602, 11.412], [4.166, 2.169, 8.035], [5.494, 0.082, 13.212], [9.373, 4.705, 7.678], [8.267, 2.848, 12.189], [6.186, 1.432, 12.705], [1.012, 9.587, 15.218], [4.89, 8.663, 6.296], [8.468, 5.336, 16.19], [4.912, 3.922, 14.528], [5.071, 5.766, 9.26], [5.726, 7.538, 10.933], [6.977, 9.758, 10.663], [3.679, 10.112, 8.135], [10.27, 10.38, 7.152], [7.392, 0.036, 9.346], [9.988, 9.17, 8.165], [6.169, 7.696, 6.752], [6.127, 0.39, 8.317], [5.185, 7.357, 9.443], [3.502, 3.587, 11.606], [9.416, 6.224, 5.394], [9.2, 7.764, 5.889], [9.631, 3.311, 9.965], [2.514, 4.832, 11.31], [6.481, 3.753, 13.935], [1.548, 7.297, 10.669], [2.181, 8.565, 9.833], [8.571, 9.499, 8.842], [10.389, 3.931, 8.691], [3.646, 7.958, 9.334], [7.849, 1.52, 9.82], [7.167, 4.172, 10.373], [10.448, 5.636, 11.705], [6.127, 9.172, 12.862], [9.216, 4.729, 6.048], [3.746, 9.859, 6.515], [6.428, 7.874, 8.375], [5.076, 3.48, 5.886], [2.205, 9.547, 5.974], [0.645, 10.102, 5.818], [0.906, 2.618, 6.149], [0.977, 9.071, 8.786], [0.717, 1.18, 5.346], [4.684, 3.557, 10.448], [3.995, 2.358, 6.415], [5.842, 6.102, 6.454], [2.51, 2.918, 6.023], [4.596, 0.791, 8.798], [4.498, 0.714, 10.369], [0.59, 2.769, 7.769], [10.373, 3.712, 5.472], [2.334, 9.866, 10.855], [10.183, 8.895, 5.123], [4.61, 5.245, 15.436], [3.906, 0.197, 12.839], [2.697, 2.13, 11.495], [9.684, 4.624, 21.919], [4.398, 0.808, 20.133], [7.938, 4.725, 18.175], [4.444, 3.253, 19.359], [0.935, 0.489, 22.212], [6.184, 8.398, 23.309], [2.68, 3.151, 23.311], [6.184, 9.871, 21.92], [6.108, 7.959, 15.199], [9.74, 2.12, 19.513], [6.183, 1.899, 21.726], [9.707, 0.664, 18.0], [6.425, 8.799, 18.833], [4.432, 1.854, 23.684], [0.934, 1.859, 23.684], [6.097, 0.766, 18.205], [6.199, 2.242, 19.535], [9.684, 3.153, 23.312], [2.685, 9.874, 21.926], [9.816, 7.177, 19.652], [6.181, 3.15, 23.311], [9.699, 6.408, 14.391], [0.934, 7.107, 23.685], [9.687, 8.402, 23.313], [4.527, 9.832, 18.741], [2.684, 1.902, 21.726], [7.993, 0.745, 20.06], [4.434, 0.488, 22.211], [4.431, 5.736, 22.205], [7.869, 10.155, 18.359], [6.187, 7.148, 21.722], [4.359, 5.908, 20.127], [7.93, 1.855, 23.682], [1.089, 9.864, 18.359], [7.42, 9.739, 16.326], [2.705, 2.133, 19.493], [7.935, 7.105, 23.678], [0.933, 5.741, 22.208], [5.99, 7.02, 19.644], [0.93, 4.302, 23.738], [7.89, 6.136, 19.972], [0.97, 3.258, 19.687], [9.712, 3.346, 17.81], [4.432, 4.296, 23.732], [1.026, 4.652, 18.146], [1.07, 5.9, 19.989], [9.69, 1.904, 21.728], [2.684, 8.4, 23.311], [0.938, 0.731, 19.996], [7.994, 3.323, 19.726], [4.36, 8.378, 20.065], [0.949, 8.425, 19.716], [7.932, 4.297, 23.734], [9.024, 8.533, 18.472], [9.686, 9.874, 21.924], [9.788, 5.853, 18.239], [5.553, 0.038, 14.839], [6.183, 4.621, 21.919], [2.746, 7.16, 19.56], [2.489, 8.994, 14.944], [4.435, 7.103, 23.678], [2.682, 7.151, 21.724], [9.694, 7.153, 21.725], [2.79, 0.609, 18.096], [7.932, 5.736, 22.207], [9.57, 3.928, 14.415], [2.681, 4.624, 21.923], [7.934, 0.486, 22.211], [4.436, 9.544, 23.736], [7.932, 9.546, 23.737], [0.936, 9.55, 23.741], [4.497, 4.245, 17.43], [9.742, 5.143, 15.305], [4.841, 9.403, 16.724], [10.306, 9.181, 14.227], [9.812, 1.976, 15.823], [10.352, 7.791, 12.592], [2.584, 3.3, 17.685], [4.518, 2.821, 15.66], [2.861, 5.859, 17.875], [8.47, 5.246, 12.685], [3.611, 7.39, 16.054], [6.044, 9.332, 15.763], [9.005, 8.002, 15.942], [0.561, 5.076, 16.089], [1.155, 0.697, 15.479], [3.364, 0.837, 15.786], [6.043, 5.841, 18.004], [8.06, 1.575, 14.594], [2.848, 8.619, 18.09], [0.46, 8.954, 16.663]]}, "run_times": ["melt and quench of 2 cells with the learned potential PET-MAD, 64 runs (163 atoms): 2,156 to 5,299 s each on 4 vCPUs (AMD EPYC, Intel Xeon).", "r²SCAN relaxation, 128 runs (163 atoms): 114 to 1,486 s each on 16 vCPUs (AMD EPYC, Intel Xeon).", "HSE06 single point, 4 runs (163 atoms): 415 to 686 s each on 16 vCPUs (AMD EPYC, Intel Xeon)."]}